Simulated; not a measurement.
{"formula": "CuCo2(AsO4)2", "space_group": "P-1", "property": "Bader charges", "method": {"name": "r²SCAN+U (U = 3 eV on Cu and 2.3 eV on Co), with Bader's analysis of the density", "program": "our DFT code", "known_error": "In our tests on over 100 crystals, our DFT code's and VASP's mean charges of an element differed by 0.01 e in the median, and by about 0.3 e at most, in perchlorates, where our DFT code's match a calculation with all the electrons."}, "notes": ["A Bader charge is not an oxidation state: in a salt it's usually smaller, and in an alloy it also counts how the atoms share the space.", "Our own script averages the atoms' charges, and gives any maximum of the density on a bond between two like atoms of a non-metal or metalloid to those atoms.", "The remaining notes are on the crystal's structure and ground state.", "In our tests on ten oxides and oxychlorides of divalent Cu, the gap in r²SCAN with a U missed measured ones by 0.4 eV on average, and was from 1.0 too narrow to 0.4 too wide.", "r²SCAN+U can choose the wrong magnetic order, or give one to a crystal that really has none.", "Where Cu is beyond divalent, the gap and the moments can be false: r²SCAN with a U gave both to LaCuO₃, whose films are paramagnetic metals (Wang et al., arXiv:2504.07369, 2025)."], "structure": {"cell": {"a": 5.043, "b": 5.323, "c": 6.671, "alpha": 70.57, "beta": 86.41, "gamma": 68.32}, "sites": [["Cu", "1a", 0, 0, 0], ["Co", "2i", 0.2775, 0.2357, 0.3227], ["As", "2i", 0.3653, 0.3583, 0.7839], ["O", "2i", 0.1401, 0.6919, 0.6605], ["O", "2i", 0.2341, 0.2061, 0.0146], ["O", "2i", 0.3111, 0.6317, 0.1635], ["O", "2i", 0.4042, 0.1527, 0.6281]], "relaxed_in": "r²SCAN+U (U = 3 eV on Cu and 2.3 eV on Co)", "starting_structure": "a calculated one from the Open Quantum Materials Database"}, "values": {"mean_charges_e": {"Cu": 1.26, "Co": 1.46, "As": 2.82, "O": -1.23}, "mean_basin_volumes_Å3": {"Cu": 11.4, "Co": 10.4, "As": 7.3, "O": 13.7}}, "ground_state": {"method": "r²SCAN+U", "program": "our DFT code", "energy_above_hull_meV_per_atom": 0, "magnetic_order": "antiferromagnetic"}, "run_times": {"this_property": ["Our DFT code, r²SCAN+U single point with Bader charges (26 atoms, 160 k-points, spin-polarised): 71 s on 16 vCPUs (AMD EPYC)."]}}